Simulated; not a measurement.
{"series": "Re through sheets with a six-atom hole (one ring)", "what_changes": "the sheet", "about": "These values are gathered from the members' own records, and the series may have further members that aren't given here. A pair of members is compared in the methods that have both. The methods disagree on it if two put it in opposite orders, each by more than any stated margin, and it's otherwise too close to tell if one is within that margin. Signs are counted likewise. A percentage is null where the mean size is within the margin. Agreement between methods doesn't show that they're right.", "quantities": [{"quantity": "the barrier for one neutral atom to pass through, from where it lands on the upper face (0 where it falls into the opening; a low one can hide a deep trap, as it leaves out the energy to get away), in eV", "methods_and_checks": ["Plane-wave PAW DFT in our DFT code, on a neutral, free-standing sheet. r²SCAN+rVV10 (in TaS₂ and NbS₂, rev-vdW-DF2) relaxed the minima and paths, which the learned potential PET-MAD-S 1.6 proposed, and the other functionals are single points at its structures. The barriers are unchecked, as we found no measured one for a metal's passage through a known opening. Against related measurements, mostly on supported sheets or bulk crystals, r²SCAN+rVV10 missed two of our marks. Taking a top under the free atom's energy plus 0.3 eV as passable, it gave 4 of 5 reported outcomes (3 of them inferred with DFT's help), but not the only one that was blocked, Au at bilayer silica. For K on graphene it gave a binding 46% (0.46 eV) stronger, and a height just over 7% lower, than those on graphite, against marks of 25% and 7%. It met our marks on 6 bond lengths in graphene's holes (1.2% off on average; 4 are EXAFS fits of N-doped carbon powders) and on adatoms' sites and magnetism (5 of 6 right, but not Co's site). The search can miss a lower path or minimum. A second one, with other random starts and twice the effort, moved 5 of 58 random cases' barriers by over 0.1 eV: one down by 0.4 eV (53%), and four up by 8 to 14%. Another learned potential led DFT to a barrier over 0.1 eV lower in 2 of 27 (by 4 to 5%), and to such a deeper minimum in 1 of 28 (by 7% of its binding). Cells about twice as large moved 10 barriers by 0.05 eV on average (1.5% of their mean, but 45% of the smallest), and their binding energies by up to 7%, though the cases that depend most on the k-mesh weren't among them. In 4 cases VASP, on the same structures, differed by up to 0.02 eV in the barrier (at most 8%) and up to 0.13 eV in the binding energy (29% of that one)."], "members": [{"member": "graphene", "note": "From above the atom relaxes as far as it does from below, so no barrier was found on the way in. What holds it back is the depth of its minimum. In r²SCAN+rVV10 the opening holds the atom 8.1 eV more tightly than the perfect sheet does, so getting away costs more than passing.", "r²SCAN+rVV10": 0.0}, {"member": "monolayer h-BN", "note": "From above the atom relaxes as far as it does from below, so no barrier was found on the way in. What holds it back is the depth of its minimum. In r²SCAN+rVV10 the opening holds the atom 6.3 eV more tightly than the perfect sheet does, so getting away costs more than passing.", "r²SCAN+rVV10": 0.0}]}, {"quantity": "the atom's binding energy in the deepest minimum that was found at the opening with the sheet's atoms in their places, from the free atom (positive where it binds), in eV", "methods_and_checks": ["Plane-wave PAW DFT in our DFT code, on a neutral, free-standing sheet. r²SCAN+rVV10 (in TaS₂ and NbS₂, rev-vdW-DF2) relaxed the minima and paths, which the learned potential PET-MAD-S 1.6 proposed, and the other functionals are single points at its structures. The barriers are unchecked, as we found no measured one for a metal's passage through a known opening. Against related measurements, mostly on supported sheets or bulk crystals, r²SCAN+rVV10 missed two of our marks. Taking a top under the free atom's energy plus 0.3 eV as passable, it gave 4 of 5 reported outcomes (3 of them inferred with DFT's help), but not the only one that was blocked, Au at bilayer silica. For K on graphene it gave a binding 46% (0.46 eV) stronger, and a height just over 7% lower, than those on graphite, against marks of 25% and 7%. It met our marks on 6 bond lengths in graphene's holes (1.2% off on average; 4 are EXAFS fits of N-doped carbon powders) and on adatoms' sites and magnetism (5 of 6 right, but not Co's site). The search can miss a lower path or minimum. A second one, with other random starts and twice the effort, moved 5 of 58 random cases' barriers by over 0.1 eV: one down by 0.4 eV (53%), and four up by 8 to 14%. Another learned potential led DFT to a barrier over 0.1 eV lower in 2 of 27 (by 4 to 5%), and to such a deeper minimum in 1 of 28 (by 7% of its binding). Cells about twice as large moved 10 barriers by 0.05 eV on average (1.5% of their mean, but 45% of the smallest), and their binding energies by up to 7%, though the cases that depend most on the k-mesh weren't among them. In 4 cases VASP, on the same structures, differed by up to 0.02 eV in the barrier (at most 8%) and up to 0.13 eV in the binding energy (29% of that one)."], "members": [{"member": "graphene", "r²SCAN+rVV10": 8.29, "HSE06+rVV10": 8.24, "rev-vdW-DF2": 9.14, "RPBE": 8.41}, {"member": "monolayer h-BN", "r²SCAN+rVV10": 6.49, "HSE06+rVV10": 6.17, "rev-vdW-DF2": 6.35, "RPBE": 5.83}], "agreement": {"margin": 0.1, "all methods": {"on_each_member's_sign": {"agree": 2, "disagree": 0}, "on_each_pair's_order": {"agree": 1, "disagree": 0}}, "HSE06+rVV10 against r²SCAN+rVV10": {"on_each_member's_sign": {"agree": 2, "disagree": 0}, "on_each_pair's_order": {"agree": 1, "disagree": 0}, "mean_difference": -0.185, "mean_absolute_difference_as_percent_of_the_mean_size": 2.5, "mean_absolute_difference_in_changes_between_members_as_percent_of_their_mean_size": 15.0}, "rev-vdW-DF2 against r²SCAN+rVV10": {"on_each_member's_sign": {"agree": 2, "disagree": 0}, "on_each_pair's_order": {"agree": 1, "disagree": 0}, "mean_difference": 0.355, "mean_absolute_difference_as_percent_of_the_mean_size": 6.7, "mean_absolute_difference_in_changes_between_members_as_percent_of_their_mean_size": 55.0}, "RPBE against r²SCAN+rVV10": {"on_each_member's_sign": {"agree": 2, "disagree": 0}, "on_each_pair's_order": {"agree": 1, "disagree": 0}, "mean_difference": -0.27, "mean_absolute_difference_as_percent_of_the_mean_size": 5.3, "mean_absolute_difference_in_changes_between_members_as_percent_of_their_mean_size": 43.3}}}]}